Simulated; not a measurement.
{"formula": "TaVSi", "space_group": "Pnma", "property": "relaxed structure and formation energy", "method": {"name": "r²SCAN", "program": "dft", "known_error": "On alloys and other crystals with few anions or none in our tests, it missed measured formation enthalpies by 0.05 eV per atom and volumes by 1.5% on average. Its competing phases and elements may have used any of our builds. Put on one zero, their energies agreed within 0.13 meV per atom in nine of ten, but about one magnetic run in fifty ended in another state."}, "notes": ["A learned potential took the relaxation's first steps, and DFT finished it. No distortion of lower symmetry was looked for, except any that an order of spins or orbitals brings, so the crystal may be unstable against one.", "The values with spin–orbit coupling rest on a further run, with no atom moved. All the others leave it out.", "The hull is built from a list of measured and predicted phases of these elements, in the same method. Most of those were relaxed by a learned potential and then loosely by DFT, which in a few left the potential's cell as it was.", "In our tests the cohesive energies of 22 transition metals missed by 0.4 eV per atom on average, and a compound carries its elements' errors in proportion.", "The states at the Fermi level are averaged over about 0.1 eV.", "The formation energy is relative to bcc Ta, bcc V and diamond Si."], "values": {"formation_energy_eV_per_atom": -0.683, "energy_above_hull_meV_per_atom": 0, "cohesive_energy_eV_per_atom": 6.45, "band_gap_eV": 0.0, "states_at_fermi_level_per_eV_per_atom": 0.36, "unenhanced_sommerfeld_coefficient_mJ_per_K2_per_mol_of_atoms": 0.86, "density_g_per_cm3": 9.94, "volume_Å3_per_atom": 14.47, "magnetic_order": "none", "formation_energy_with_spin_orbit_eV_per_atom": -0.683, "band_gap_with_spin_orbit_eV": 0.0, "states_at_fermi_level_with_spin_orbit_per_eV_per_atom": 0.36, "dimensions_of_bonding": 3, "is_polar": false, "nearest_neighbours_Å": {"V–Si": 2.43, "Ta–Si": 2.6}, "neighbours": {"Ta": "5 Si (2 at 2.60, 2 at 2.63 and 1 at 2.76 Å), 6 V at 2.83 to 3.25 Å and 4 Ta (2 at 3.19 and 2 at 3.38 Å)", "V": "4 Si (2 at 2.43, 1 at 2.50 and 1 at 2.53 Å), 2 V at 2.58 Å and 6 Ta at 2.83 to 3.25 Å", "Si": "4 V (2 at 2.43, 1 at 2.50 and 1 at 2.53 Å) and 5 Ta (2 at 2.60, 2 at 2.63 and 1 at 2.76 Å)"}, "shortest_distances_of_other_pairs_Å": {"Si–Si": 3.38}, "lowest_mixture_of_other_formulas": [{"formula": "Ta4VSi3", "space_group": "I4/mcm", "share_of_atoms": 0.667, "formation_energy_eV_per_atom": -0.688, "structure_is_from": "our own calculations"}, {"formula": "V3Si", "space_group": "Pm-3n", "share_of_atoms": 0.333, "formation_energy_eV_per_atom": -0.509, "structure_is_from": "the Materials Project"}], "energy_above_that_mixture_meV_per_atom": -55}, "structure": {"cell": {"a": 6.522, "b": 3.383, "c": 7.87}, "sites": [["Ta", "4c", 0.0461, 0.25, 0.1672], ["V", "4c", 0.1301, 0.25, 0.5606], ["Si", "4c", 0.2536, 0.25, 0.8617]], "relaxed_in": "r²SCAN", "before_relaxation": {"source": "a calculated one from the Alexandria database", "space_group": "Pnma", "cell": {"a": 6.582, "b": 3.39, "c": 7.905}, "sites": [["Ta", "4c", 0.0452, 0.25, 0.1668], ["V", "4c", 0.1295, 0.25, 0.5612], ["Si", "4c", 0.254, 0.25, 0.8618]]}}, "notes_on_the_results": {"notes": ["Another structure of this formula, one built by analogy with a form of TaMnSi, in space group P-62m, lies 58 meV per atom above the crystal.", "The relaxed crystal is itself among the listed phases, one from Alexandria.", "No lower state came from starting with parallel spins."]}, "run_times": {"relaxation_and_ground_state": ["The learned potential PET-OMat, first guess at the structure, which DFT may not use (12 atoms): 6 s on 4 vCPUs (AMD EPYC).", "r²SCAN single point, 4 runs (12 atoms): from 19 s (192 k-points, light settings) to 37 s (192 k-points, spin-polarised, light settings) on 4 vCPUs (Intel Xeon), summing to 1.8 min.", "r²SCAN single point (12 atoms, 540 k-points): 10 s on 16 vCPUs (Intel Xeon).", "r²SCAN relaxation, 2 runs (12 atoms): 12 s (216 k-points, 5 steps) and 20 s (540 k-points, 4 steps) on 16 vCPUs (Intel Xeon).", "r²SCAN single point with band energies (12 atoms, 270 k-points, bands at 232 k-points): 17 s on 16 vCPUs (Intel Xeon).", "r²SCAN single point with density of states (12 atoms, 108 k-points, 864-point k-mesh for the density of states): 10 s on 16 vCPUs (Intel Xeon).", "r²SCAN+SOC single point with density of states (12 atoms, 108 k-points, 864-point k-mesh for the density of states): 37 s on 16 vCPUs (Intel Xeon).", "Together these used 36 vCPU-minutes."]}}